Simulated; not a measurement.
{"formula": "C2H7N3O3", "space_group": "Pna2_1", "property": "orbital make-up of the electronic states", "method": {"name": "r²SCAN+rVV10, with Löwdin's projections of the states", "program": "our DFT code", "known_error": "In our tests on 61 crystals, our DFT code and VASP agreed within 0.05 eV on a centre and 1 point on a share nine times in ten, but another choice of orbitals often changes a share by 10 to 60% of itself, and typically moves a centre by 0.1 eV, or by 0.3 for an early metal's d and 0.7 for a metal's p."}, "notes": ["Our DFT code projects the states on free atoms' orbitals, made orthogonal by Löwdin's method, and our own script averages over energy, so counts and shares are approximate.", "A shell's centre is the mean energy of the middle 80% of its filled states, over all its element's atoms, and its marks are the means around their 10% and 90% points. Its count includes its share of the bonds, so a formally empty shell has one too.", "Energies are from the valence-band top, and states are counted down to −12 eV. A shell may have gaps between its marks, so its centre is a mean and needn't be a level. Weight in a distant band can pull a mark far out, and the centre too.", "The shares of the highest filled and the lowest empty state are means over any states that are degenerate with them. Those within 0.3 eV can differ, since a flatter band nearby can outweigh that state.", "The rest of the states lies in shells that aren't named, such as most elements' outer s, or in no orbital, as between the atoms.", "The remaining notes are on the crystal's structure and ground state.", "In a crystal of molecules, the gap in r²SCAN+rVV10 was typically 35 to 45% narrower than by G₀W₀ in our tests."], "caution": "Some of these results are doubtful; see the notes after them.", "structure": {"cell": {"a": 17.615, "b": 3.527, "c": 7.687}, "sites": [["C", "4a", 0.1058, 0.0465, 0], ["C", "4a", 0.172, 0.9498, 0.8977], ["H", "4a", 0.0363, 0.6229, 0.6165], ["H", "4a", 0.0511, 0.3027, 0.4539], ["H", "4a", 0.057, 0.1541, 0.9313], ["H", "4a", 0.1104, 0.6569, 0.4782], ["H", "4a", 0.1097, 0.3087, 0.6311], ["H", "4a", 0.236, 0.7273, 0.0969], ["H", "4a", 0.2257, 0.1968, 0.3877], ["O", "4a", 0.032, 0.0797, 0.2408], ["O", "4a", 0.1495, 0.8756, 0.2692], ["O", "4a", 0.1691, 0.0146, 0.7367], ["N", "4a", 0.0764, 0.4727, 0.5467], ["N", "4a", 0.097, -0.0003, 0.17], ["N", "4a", 0.2331, 0.7919, 0.9689]], "relaxed_in": "r²SCAN+rVV10", "starting_structure": "a measured one from the Crystallography Open Database"}, "values": {"filled_shells": {"C 2p": {"electrons_per_atom": 2.5, "centre_eV": -5.63, "lower_mark_eV": -10.7, "upper_mark_eV": -0.3}, "H 1s": {"electrons_per_atom": 0.5, "centre_eV": -7.62, "lower_mark_eV": -9.6, "upper_mark_eV": -5.0}, "O 2p": {"electrons_per_atom": 4.6, "centre_eV": -3.11, "lower_mark_eV": -8.2, "upper_mark_eV": -0.8}, "N 2p": {"electrons_per_atom": 3.5, "centre_eV": -6.79, "lower_mark_eV": -8.9, "upper_mark_eV": -1.5}}, "shares_within_0.3_eV_of_the_valence_band_top_percent": {"O 2p": 44, "C 2p": 44, "N 2p": 11, "the rest": 1}, "shares_within_0.3_eV_of_the_conduction_band_bottom_percent": {"N 2p": 37, "O 2p": 32, "C 2p": 24, "H 1s": 2, "the rest": 5}, "shares_of_the_highest_filled_state_percent": {"O 2p": 46, "C 2p": 44, "N 2p": 9, "the rest": 1}, "shares_of_the_lowest_empty_state_percent": {"N 2p": 37, "O 2p": 31, "C 2p": 23, "H 1s": 3, "the rest": 6}}, "ground_state": {"method": "r²SCAN+rVV10", "program": "our DFT code", "energy_above_hull_meV_per_atom": 269, "magnetic_order": "none"}, "notes_on_the_results": {"notes": ["What a shell has below the lowest energy that is counted, as in the 2s bands of N, O and F, is left out, so its count can be short. That limit may run through a band here, so the marks and centres of C 2p may depend on it.", "The remaining notes are on the crystal's structure and ground state.", "Its volume ends 6% smaller than in the measured structure from which it began. The calculation leaves out thermal and zero-point expansion."]}, "run_times": {"this_property": ["Our DFT code, r²SCAN+rVV10 single point with density of states (60 atoms, 84 k-points, 512-point k-mesh for the density of states): 2.1 min on 16 vCPUs (AMD EPYC)."]}}